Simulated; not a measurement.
{"formula": "Sc4FeGa12", "space_group": "Im-3m", "property": "optical response and colour of a metal", "method": {"name": "r²SCAN", "program": "dft", "known_error": "In our tests on 21 metals, its reflectance near 633 nm missed the measured one by 4 percentage points in the median, but by 19 to 28 in copper, TiN and AuAl₂, and in an earlier test by 38 in VN."}, "notes": ["The spectrum is that of independent particles, without local fields or spin–orbit coupling. The free electrons' damping isn't calculated, but taken as 0.1 eV. The transitions between bands are smeared by 0.1 eV, and their lifetimes, which would smooth peaks and dips, are left out.", "A reflectance is a flat surface's at normal incidence, and the colour is that of its mirror reflection in daylight. They and ε are means over polarisations. The film is free-standing and has that mean ε, and the sunlight is AM1.5G. The sphere is far smaller than the wavelength, and a value for a range is a mean over photon energy.", "These are the figures of the magnetic order that is given, and can change much with that order. The plasma energy and colour can be far off if the moments are false.", "The lowest plasmon is taken as the first energy at which ε₁ rises through zero with an ε₂ under 2, or under 5 if that zero is sharp. The strongest peak of energy loss can lie far higher. Over 8 eV ε₁ often grazes zero, so the plasmon can be many eV wide, and another zero could have counted. Its energy hasn't been tested against measurement.", "The remaining notes are on the crystal's structure and ground state.", "r²SCAN puts the magnetic metals Cr, Fe and Co too low in energy beside many of their compounds, so one that has been made can seem unstable, most of all where that element is among its competing phases.", "r²SCAN can give a metal moments that are too large, or that the real one lacks, and can choose the wrong order."], "values": {"unscreened_plasma_energy_of_free_electrons_eV": 3.95, "lowest_plasmon_eV": 14.67, "interband_onset_eV": null, "reflectance_percent": {"450 nm": 59, "550 nm": 56, "633 nm": 59, "650 nm": 60}, "permittivity_at_633_nm": {"ε1": -3.6, "ε2": 23}, "interband_ε2": {"0.5 eV": 99, "0.75 eV": 55, "1 eV": 55, "1.25 eV": 44, "1.5 eV": 31, "2 eV": 23, "3 eV": 17, "5 eV": 11}, "plasmonic_quality_−ε1/ε2_at_633_nm": 0.16, "colour_CIELAB": {"L*": 80, "a*": 1, "b*": -1, "C*": 1}, "sunlight_absorbed_by_an_opaque_piece_percent": 36, "daylight_through_a_10_nm_film_percent": 19, "absorption_of_a_small_sphere_in_water_um2_per_um3": {"400 to 700 nm": 13, "700 to 1350 nm": 3.9}, "mean_interband_ε2_from_800_to_2500_nm": 52}, "structure": {"cell": {"a": 8.275}, "sites": [["Sc", "8c", 0.25, 0.25, 0.25], ["Fe", "2a", 0, 0, 0], ["Ga", "12d", 0.25, 0, 0.5], ["Ga", "12e", 0.2866, 0, 0]], "relaxed_in": "r²SCAN", "starting_structure": "a calculated one from the Alexandria database"}, "ground_state": {"method": "r²SCAN", "program": "dft", "energy_above_hull_meV_per_atom": 15, "magnetic_order": "ferromagnetic"}, "notes_on_the_results": {"notes": ["With the transitions between bands, the lowest plasmon lies at 14.67 eV, where the mean ε₁ rises through zero and ε₂, with the free electrons' part, is 0.14.", "The mean ε₂ of the transitions between bands is already over 1 at 0.3 eV, the lowest energy that is looked at, so no onset is given. A clear window, in which it stays under 1 just above the plasmon, is looked for only where the plasmon lies under 5 eV.", "The absorption of a small sphere of it in water has no strong, clear peak between 0.5 and 5 eV, but rises to 44 μm² per μm³ by 5 eV. The sphere's plasmon needs ε₁ near −3.5 and a small ε₂."]}, "run_times": {"this_property": ["r²SCAN single point with independent-particle optics (17 atoms, 8×8×8 k-mesh, 219 bands, k·p interpolation between the k-points, spin-polarised): 72 s on 16 vCPUs (AMD EPYC)."]}}